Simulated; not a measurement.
{"formula": "HgCdTe2", "space_group": "P3m1", "property": "point defect", "of": {"defect": "interstitial Cd"}, "method": {"name": "r²SCAN+rVV10 supercell at one k-point, searched from several starting structures in PBEsol, corrected for its size, and set against HSE06's band edges", "program": "VASP 6.6.1, with our DFT code for the band edges and the permittivity, and pydefect 0.10.1 for the correction", "known_error": "This sort of defect wasn't checked systematically, but donors' levels deeper than 0.1 eV were 0.4 eV from measured ones on average, and anion vacancies' 0.6 eV; formation energies were 0.5 eV off for Schottky and Frenkel pairs, nearly all in halides, and a like calculation of neutral oxygen vacancies was 0.8 eV off."}, "notes": ["Charges from +2 to 0 were calculated, in a supercell of 48 atoms whose images lie 11.9 Å apart. There, at one mean-value k-point, away from Γ, VASP relaxed eight defect structures with PBEsol, and then, with r²SCAN+rVV10, the best at each charge that the defect held. A relaxation stops, often at its first step in the second functional, once it is predicted to gain under 4 meV more in the first or 8 meV in the second, and that gain is counted. One that runs out of steps may have up to 50 meV left. The size correction (after Kumagai and Oba) uses a static permittivity of 14.0 to 14.4 by axis, from our DFT code's perturbation theory with r²SCAN. That functional gives this crystal a direct gap of only 0.24 eV, so the permittivity is a rough one, from a coarse k-mesh that avoids the points of high symmetry.", "Only its likeliest places were calculated, so a lower one may have been missed. Only the nearest neighbours are listed, so longer bonds may be left out.", "The remaining notes are on the crystal's structure and ground state.", "With spin–orbit coupling a gap in r²SCAN+rVV10 is usually too narrow, so it needn't be nearer the real one than the gap without."], "caution": "Some of these results are doubtful; see the notes after them.", "structure": {"cell": {"a": 4.606, "c": 7.556}, "sites": [["Hg", "1a", 0, 0, 0], ["Cd", "1b", "1/3", "2/3", 0.4985], ["Te", "1a", 0, 0, 0.3747], ["Te", "1b", "1/3", "2/3", 0.8731]], "relaxed_in": "r²SCAN+rVV10", "starting_structure": "a calculated one from the Open Quantum Materials Database"}, "values": {"host_band_gap_eV": 0.61, "stable_charges": [2, 1], "further_charges_may_be_stable": true, "transition_levels": [{"charges": "+2/+1", "above_valence_band_eV": null, "below_conduction_band_eV": null}], "formation_energy_with_fermi_level_at_valence_band_top_eV": {"+2": 0.48, "+1": null}, "formation_energy_with_fermi_level_in_mid_gap_eV": 1.09, "growth_for_these_energies": {"favours_the_defect": "most", "chemical_potentials_from_elements_at_0_K_eV": {"Cd": -0.71}, "in_equilibrium_with": ["the phases into which the crystal would decompose, in its place", "elemental Hg", "solid CdTe from the Materials Project", "solid HgTe from the Materials Project"]}, "opposite_growth": {"chemical_potentials_from_elements_at_0_K_eV": {"Cd": -1.03}, "in_equilibrium_with": ["the phases into which the crystal would decompose, in its place", "elemental Te", "solid CdTe from the Materials Project"], "adds_to_formation_energy_eV": 0.32}}, "ground_state": {"method": "r²SCAN+rVV10", "program": "our DFT code", "energy_above_hull_meV_per_atom": 9, "magnetic_order": "none"}, "notes_on_the_results": {"notes": ["Aligned by the mean electrostatic potential, HSE06's valence-band top lies 0.20 eV below r²SCAN+rVV10's, and its conduction-band bottom 0.21 eV above r²SCAN+rVV10's, whose gap is 0.20 eV with the supercell's settings. Spin–orbit coupling is left out, and may narrow that gap by up to a few tenths of an eV. Unless it is said below, a deep level stays put while those edges move, so its depth changes by that edge's shift.", "The level (+2/+1) isn't settled: at a charge of +1, not every starting structure settled in the search for a distortion that traps its electron. It isn't known whether the defect can turn negative.", "At a charge of +2, it has 4 Te at 2.80 to 3.06 Å, 1 Hg at 2.87 Å and 3 Cd at 3.24 to 3.30 Å, and one Hg atom has moved 0.9 Å away from it.", "At a charge of 0 it or the atoms near it can rearrange, but the best such structure that was found misses being stable by 0.39 eV where it comes nearest: it has 3 Cd at 3.00 to 3.07 Å, 6 Te at 3.05 to 3.63 Å and 3 Hg at 3.50 to 3.61 Å.", "These energies put the crystal 9 meV per atom above its competing phases of other formulas, which is within the functional's error, so it is taken as level with them, which narrows the chemical potentials' range or fixes them. From its element at 0 K, whatever else that would form, it costs 0.71 eV less.", "These further numbers aren't settled. By r²SCAN+rVV10's own states, at +2, +1 and 0, (+2/+1) lies 0.11 eV inside the conduction band, and (+1/0) lies 0.26 eV inside the conduction band.", "Whether a charge more negative than +1 is stable isn't known, since that turns on an energy that this method can't give.", "These numbers aren't settled, and are only for information. With the Fermi level at the valence-band top, the formation energy came out at 1.07 eV or less at a charge of +1 and 1.68 eV or less at 0. A bound isn't a run's energy, but that of the next charge with a weakly bound carrier added.", "Another form of this crystal is 5 meV per atom lower, so this one may be unstable to a distortion that this supercell can't hold.", "The remaining notes are on the crystal's structure and ground state.", "In r²SCAN+rVV10, a gap as narrow as this crystal's is often half the real one, or less."]}, "run_times": {"this_property": ["Our DFT code, r²SCAN single point, 2 runs (4 atoms): 4 s (75 k-points) and 8 s (320 k-points) on 4 vCPUs (AMD EPYC).", "Our DFT code, r²SCAN single point with band energies, 4 runs (4 atoms, 196 k-points): from 7 s (bands at 7 k-points) to 11 s (bands at 117 k-points) on 4 vCPUs (AMD EPYC), summing to 35 s.", "Our DFT code, HSE06 single point (4 atoms, 144 k-points): 26 s on 16 vCPUs (AMD EPYC).", "Our DFT code, HSE06 single point with band energies (4 atoms, 144 k-points, bands at 4 k-points): 45 s on 16 vCPUs (AMD EPYC).", "Our DFT code, r²SCAN DFPT permittivity and Born charges with their ground state (4 atoms, 75 k-points): 2.5 min on 4 vCPUs (AMD EPYC).", "Our DFT code, r²SCAN DFPT Γ-point phonons with their ground state (4 atoms, 75 k-points): 6.7 min on 4 vCPUs (AMD EPYC).", "pydefect, finite-size charge corrections, 11 runs: 2 to 4 s each on 4 vCPUs, summing to 28 s.", "Its runs, timed or not, include those on the perfect crystal, and any on an element, but not those behind its hull of competing phases."]}}